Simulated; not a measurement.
{"formula": "Ca3Bi4", "space_group": "Cmcm", "property": "relaxed structure and formation energy", "method": {"name": "r²SCAN+rVV10", "program": "dft", "known_error": "On compounds with a large volume per atom in our tests, it missed measured formation enthalpies by 0.06 eV per atom and volumes by 1.7% on average. Its competing phases and elements may have used any of our builds. Put on one zero, their energies agreed within 0.13 meV per atom in nine of ten, but about one magnetic run in fifty ended in another state."}, "notes": ["A learned potential took the relaxation's first steps, and DFT finished it. No distortion of lower symmetry was looked for, except any that an order of spins or orbitals brings, so the crystal may be unstable against one.", "The values with spin–orbit coupling rest on a further run, with no atom moved. All the others leave it out.", "The hull is built from a list of measured and predicted phases of these elements, in the same method. Most of those were relaxed by a learned potential and then loosely by DFT, which in a few left the potential's cell as it was.", "Without spin–orbit coupling, which lowers free atoms of Tl, Pb, Bi and Po, the cohesive energy is too high.", "The states at the Fermi level are averaged over about 0.1 eV.", "A label such as Ca1 counts that element's sites, in the structure's order.", "The formation energy is relative to fcc Ca and rhombohedral Bi.", "Our list of phases has no other structure of this formula, so none was compared."], "values": {"formation_energy_eV_per_atom": -0.762, "energy_above_hull_meV_per_atom": 48, "cohesive_energy_eV_per_atom": 3.17, "band_gap_eV": 0.0, "states_at_fermi_level_per_eV_per_atom": 0.38, "unenhanced_sommerfeld_coefficient_mJ_per_K2_per_mol_of_atoms": 0.89, "density_g_per_cm3": 7.11, "volume_Å3_per_atom": 31.89, "magnetic_order": "none", "formation_energy_with_spin_orbit_eV_per_atom": -0.756, "band_gap_with_spin_orbit_eV": 0.0, "states_at_fermi_level_with_spin_orbit_per_eV_per_atom": 0.42, "dimensions_of_bonding": 3, "is_polar": false, "nearest_neighbours_Å": {"Bi–Bi": 3.21, "Ca–Bi": 3.24}, "neighbours": {"Ca1": "7 Bi (1 at 3.24, 4 at 3.29 and 2 at 3.60 Å) [2 more Bi at 4.26 Å]", "Ca2": "8 Bi at 3.33 to 3.57 Å", "Bi1": "4 Bi at 3.31 Å and 4 Ca at 3.33 Å", "Bi2": "2 Bi at 3.21 Å and 7 Ca (1 at 3.24, 4 at 3.39 and 2 at 3.60 Å)", "Bi3": "3 Bi (1 at 3.21 and 2 at 3.31 Å) and 6 Ca at 3.29 to 3.57 Å"}, "lowest_mixture_of_other_formulas": [{"formula": "CaBi2", "space_group": "Cmcm", "share_of_atoms": 0.5, "formation_energy_eV_per_atom": -0.641, "structure_is_from": "the Materials Project"}, {"formula": "Ca11Bi10", "space_group": "I4/mmm", "share_of_atoms": 0.5, "formation_energy_eV_per_atom": -0.98, "structure_is_from": "the Materials Project"}], "energy_above_that_mixture_meV_per_atom": 48}, "structure": {"cell": {"a": 4.451, "b": 12.138, "c": 16.527}, "sites": [["Ca", "4c", 0, 0.0854, 0.25], ["Ca", "8f", 0, 0.3445, 0.0965], ["Bi", "4a", 0, 0, 0], ["Bi", "4c", 0, 0.8188, 0.25], ["Bi", "8f", 0, 0.3621, 0.6087]], "relaxed_in": "r²SCAN+rVV10", "before_relaxation": {"source": "a calculated one from the Alexandria database", "space_group": "Cmcm", "cell": {"a": 4.51, "b": 12.289, "c": 16.707}, "sites": [["Ca", "4c", 0, 0.0827, 0.25], ["Ca", "8f", 0, 0.3424, 0.0964], ["Bi", "4a", 0, 0, 0], ["Bi", "4c", 0, 0.8163, 0.25], ["Bi", "8f", 0, 0.3646, 0.6084]]}}, "notes_on_the_results": {"notes": ["The relaxed crystal is itself among the listed phases, one from Alexandria.", "No lower state came from starting with parallel or opposed spins."]}, "run_times": {"relaxation_and_ground_state": ["The learned potential PET-MAD, first guess at the structure, which DFT may not use (14 atoms): 15 s on 4 vCPUs (AMD EPYC).", "r²SCAN+rVV10 single point, 11 runs: from 12 s (14 atoms, 24 k-points, spin-polarised) to 3.2 min (14 atoms, 96 k-points, spin-polarised, light settings) on 4 vCPUs, summing to 11 min.", "r²SCAN+rVV10 relaxation (14 atoms, 96 k-points, 7 steps): 4 s on one H100 GPU.", "r²SCAN+rVV10 single point with band energies (14 atoms, 120 k-points, bands at 112 k-points): 34 s on 16 vCPUs (AMD EPYC).", "r²SCAN+rVV10 single point with density of states (14 atoms, 54 k-points, 432-point k-mesh for the density of states): 71 s on 4 vCPUs (Intel Xeon Platinum 8259CL).", "r²SCAN+rVV10+SOC single point with density of states (14 atoms, 54 k-points, 432-point k-mesh for the density of states): 55 s on 16 vCPUs (AMD EPYC).", "Together these used 72 vCPU-minutes and 4 s of an H100."]}}